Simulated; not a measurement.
{"formula": "Mg3(AsO4)2", "space_group": "P2_1/c", "property": "orbital make-up of the electronic states", "method": {"name": "r²SCAN, with Löwdin's projections of the states", "program": "our DFT code", "known_error": "In our tests on 61 crystals, our DFT code and VASP agreed within 0.05 eV on a centre and 1 point on a share nine times in ten, but another choice of orbitals often changes a share by 10 to 60% of itself, and typically moves a centre by 0.1 eV, or by 0.3 for an early metal's d and 0.7 for a metal's p."}, "notes": ["Our DFT code projects the states on free atoms' orbitals, made orthogonal by Löwdin's method, and our own script averages over energy, so counts and shares are approximate.", "A shell's centre is the mean energy of the middle 80% of its filled states, over all its element's atoms, and its marks are the means around their 10% and 90% points. Its count includes its share of the bonds, so a formally empty shell has one too.", "What a shell has below the lowest energy that is counted, as in the 2s bands of N, O and F, is left out, so its count can be short.", "Energies are from the valence-band top, and states are counted down to −12 eV, or −17 for As 4s. A shell may have gaps between its marks, so its centre is a mean and needn't be a level. Weight in a distant band can pull a mark far out, and the centre too.", "The shares of the highest filled and the lowest empty state are means over any states that are degenerate with them. Those within 0.3 eV can differ, since a flatter band nearby can outweigh that state.", "The remaining notes are on the crystal's structure and ground state.", "The gap in r²SCAN is typically 20 to 30% too narrow, by our tests."], "caution": "Some of these results are doubtful; see the notes after them.", "values": {"filled_shells": {"As 4s": {"electrons_per_atom": 0.5, "centre_eV": -7.79, "lower_mark_eV": -8.1, "upper_mark_eV": -7.2}, "As 4p": {"electrons_per_atom": 1.2, "centre_eV": -4.14, "lower_mark_eV": -4.9, "upper_mark_eV": -2.4}, "O 2p": {"electrons_per_atom": 5.2, "centre_eV": -1.84, "lower_mark_eV": -5.1, "upper_mark_eV": -0.2}}, "shares_within_0.3_eV_of_the_valence_band_top_percent": {"O 2p": 98, "the rest": 2}, "shares_within_0.3_eV_of_the_conduction_band_bottom_percent": {"As 4s": 17, "O 2p": 13, "As 4p": 1, "the rest": 69}, "shares_of_the_highest_filled_state_percent": {"O 2p": 99, "the rest": 1}, "shares_of_the_lowest_empty_state_percent": {"As 4s": 17, "O 2p": 11, "the rest": 72}}, "structure": {"cell": {"a": 5.313, "b": 8.326, "c": 9.012, "beta": 120.39}, "sites": [["Mg", "2a", 0, 0, 0], ["Mg", "4e", 0.0028, 0.1428, 0.6033], ["As", "4e", 0.349, 0.6961, 0.3054], ["O", "4e", 0.1727, 0.6244, 0.7413], ["O", "4e", 0.2014, 0.5654, 0.1403], ["O", "4e", 0.2652, 0.6474, 0.4573], ["O", "4e", 0.2899, 0.199, 0.115]], "relaxed_in": "r²SCAN", "starting_structure": "a calculated one from the Materials Project"}, "ground_state": {"method": "r²SCAN", "program": "our DFT code", "energy_above_hull_meV_per_atom": 7, "magnetic_order": "none"}, "notes_on_the_results": {"notes": ["The rest of the states lies in shells that aren't named, such as most elements' outer s, or in no orbital, as between the atoms. At the conduction-band bottom it is so large that the named shells are a poor description. Most metals' empty p shells aren't projected on, so their neighbours' counts and shares take in part of that weight.", "The remaining notes are on the crystal's structure and ground state.", "The crystal lies 7 meV per atom above another structure of this formula, one from the Materials Project in space group I-4."]}, "run_times": {"this_property": ["Our DFT code, r²SCAN single point with density of states (26 atoms, 60 k-points, 539-point k-mesh for the density of states): 46 s on 16 vCPUs (AMD EPYC)."]}}